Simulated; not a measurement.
{"formula": "CuBr", "space_group": "P6_3/mmc", "property": "Bader charges", "method": {"name": "r²SCAN, with Bader's analysis of the density", "program": "our DFT code", "known_error": "In our tests on over 100 crystals, our DFT code's and VASP's mean charges of an element differed by 0.01 e in the median, and by about 0.3 e at most, in perchlorates, where our DFT code's match a calculation with all the electrons."}, "notes": ["A Bader charge is not an oxidation state: in a salt it's usually smaller, and in an alloy it also counts how the atoms share the space.", "Our own script averages the atoms' charges, and gives any maximum of the density on a bond between two like atoms of a non-metal or metalloid to those atoms.", "The remaining notes are on the crystal's structure and ground state.", "Another structure of this formula, one from Alexandria in space group I4/m, lies 85 meV per atom below the crystal.", "r²SCAN binds monovalent Cu in halides too weakly against divalent Cu and the metal, by 0.3 to 0.5 eV for each Cu atom in our tests against measurement. So it makes the real CuCl, CuBr and CuI unstable, and halides with less Cu too stable.", "r²SCAN puts Cu's and Ag's filled d levels too high, so such a compound's gap is typically 1 to 2 eV too narrow, and can close."], "caution": "The crystal's structure or ground state is in some doubt; see the notes after the results.", "values": {"mean_charges_e": {"Cu": 0.5, "Br": -0.5}, "mean_basin_volumes_Å3": {"Cu": 15.6, "Br": 29.0}}, "structure": {"cell": {"a": 4.109, "c": 6.091}, "sites": [["Cu", "2b", 0, 0, 0.25], ["Br", "2c", "1/3", "2/3", 0.25]], "relaxed_in": "r²SCAN", "starting_structure": "a calculated one from the Materials Project"}, "ground_state": {"method": "r²SCAN", "program": "our DFT code", "energy_above_hull_meV_per_atom": 91, "magnetic_order": "none"}, "notes_on_the_results": {"notes": ["The remaining notes are on the crystal's structure and ground state.", "Another structure of this formula, a measured one (COD 9013929) in space group F-43m, lies 43 meV per atom below the crystal."]}, "run_times": {"this_property": ["Our DFT code, r²SCAN single point with Bader charges (4 atoms, 486 k-points): 6 s on 4 vCPUs (AMD EPYC)."]}}